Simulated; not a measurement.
{"formula": "Cs3KCr2Br9", "space_group": "P-3m1", "property": "relaxed structure and formation energy", "method": {"name": "r²SCAN+U+rVV10 (U = 1 eV on Cr)", "program": "dft", "known_error": "On oxides and halides with a U in our tests, it missed measured formation enthalpies by 0.03 eV per atom and volumes by 2% on average. Its competing phases and elements may have used any of our builds. Put on one zero, their energies agreed within 0.13 meV per atom in nine of ten, but about one magnetic run in fifty ended in another state."}, "notes": ["A learned potential took the relaxation's first steps, and DFT finished it. No distortion of lower symmetry was looked for, except any that an order of spins or orbitals brings, so the crystal may be unstable against one.", "The hull is built from a list of measured and predicted phases of these elements, in the same method. Most of those were relaxed by a learned potential and then loosely by DFT, which in a few left the potential's cell as it was.", "The energies of the metals with a U, and of O₂, F₂ and Cl₂, each have a shift that is fitted to measured formation enthalpies.", "A label such as Cs1 counts that element's sites, in the structure's order.", "The formation energy is relative to bcc Cs, bcc K, Cr's fitted energy and solid Br₂.", "Our list of phases has no other structure of this formula, so none was compared.", "In our tests on five chlorides and bromides, the gap in r²SCAN with a U was up to 1.5 eV too narrow.", "r²SCAN+U+rVV10 can choose the wrong magnetic order, or give one to a crystal that really has none."], "caution": "Some of these results are doubtful; see the notes after them.", "values": {"formation_energy_eV_per_atom": -1.549, "energy_above_hull_meV_per_atom": 45, "band_gap_eV": 0.24, "gap_is_direct": true, "least_direct_gap_eV": 0.24, "density_g_per_cm3": 4.25, "volume_Å3_per_atom": 32.88, "magnetic_order": "ferromagnetic", "kind_of_order_is_decided_in_this_method": false, "net_moment_μB_per_formula_unit": 7.0, "dimensions_of_bonding": 3, "is_polar": false, "nearest_neighbours_Å": {"Cr–Br": 2.52, "K–Br": 3.03, "Cs–Br": 3.77}, "neighbours": {"Cs1": "12 Br (6 at 3.77 and 6 at 3.84 Å) [CsBr₁₂ cuboctahedron]", "Cs2": "12 Br (6 at 3.85, 3 at 3.91 and 3 at 4.07 Å) [CsBr₁₂ cuboctahedron]", "K": "6 Br at 3.03 Å [KBr₆ octahedron, angles 85 to 95°]", "Cr": "6 Br (3 at 2.52 and 3 at 2.67 Å) [CrBr₆ octahedron]", "Br1": "2 Cr at 2.67 Å (180° apart) and 4 Cs (2 at 3.84 and 2 at 3.91 Å)", "Br2": "1 Cr at 2.52 Å, 1 K at 3.03 Å and 4 Cs (1 at 3.77, 2 at 3.85 and 1 at 4.07 Å)"}, "lowest_mixture_of_other_formulas": [{"formula": "Cs3Cr2Br9", "space_group": "P6_3/mmc", "share_of_atoms": 0.467, "formation_energy_eV_per_atom": -1.518, "structure_is_from": "the Materials Project"}, {"formula": "CsCrBr3", "space_group": "C2/c", "share_of_atoms": 0.333, "formation_energy_eV_per_atom": -1.456, "structure_is_from": "the Materials Project"}, {"formula": "KBr", "space_group": "Fm-3m", "share_of_atoms": 0.133, "formation_energy_eV_per_atom": -1.979, "structure_is_from": "the Materials Project"}, {"formula": "CsBr", "space_group": "Pm-3m", "share_of_atoms": 0.067, "formation_energy_eV_per_atom": -2.06, "structure_is_from": "the Materials Project"}], "energy_above_that_mixture_meV_per_atom": 45}, "structure": {"cell": {"a": 7.672, "c": 9.673}, "sites": [["Cs", "1a", 0, 0, 0], ["Cs", "2d", "1/3", "2/3", 0.3332], ["K", "1b", 0, 0, 0.5], ["Cr", "2d", "1/3", "2/3", 0.845], ["Br", "3e", 0.5, 0, 0], ["Br", "6i", 0.1779, 0.8221, 0.6961]], "relaxed_in": "r²SCAN+U+rVV10 (U = 1 eV on Cr)", "before_relaxation": {"source": "a calculated one from the Alexandria database", "space_group": "P-3m1", "cell": {"a": 7.792, "c": 10.022}, "sites": [["Cs", "1a", 0, 0, 0], ["Cs", "2d", "1/3", "2/3", 0.3157], ["K", "1b", 0, 0, 0.5], ["Cr", "2d", "1/3", "2/3", 0.8458], ["Br", "3e", 0.5, 0, 0], ["Br", "6i", 0.1789, 0.8211, 0.7034]]}}, "notes_on_the_results": {"notes": ["Through its 6 Br, Cr shares corners with 3 Cr (Cr–Br–Cr 180°). That count leaves out Cs and K.", "The magnetic order is undecided, since an order that lay near or below parallel spins in rougher runs has no final run on this structure.", "A distortion to a lower symmetry strains the crystal by up to 1.1% and shifts atoms by up to 0.04 Å, which is averaged out in the structure that is given. Before that averaging, Cr has 6 Br at 2.49 to 2.70 Å.", "Occupations of the d shells' natural orbitals, out of 1 for each spin, with U = 1 eV on Cr: Cr, majority 0.99 × 3, 0.71, 0.37 and minority 0.19, 0.15, 0.06, 0.05 × 2.", "The electrons with a U may settle in several states, and this is the lowest that a search found in this cell.", "The band gap is direct, at L. Both edges of the gap belong to the majority spin."]}, "run_times": {"relaxation_and_ground_state": ["The learned potential PET-OMat, first guess at the structure, which DFT may not use (15 atoms): 7 s on 4 vCPUs (Intel Xeon).", "r²SCAN+U+rVV10 single point (15 atoms, 18 k-points, spin-polarised): 99 s on 4 vCPUs (Intel Xeon).", "r²SCAN+U+rVV10 search for the lowest filling of the orbitals, 3 runs (15 atoms, spin-polarised, light settings): from 48 s (8 k-points) to 5.2 min (9 k-points) on 4 vCPUs (Intel Xeon), summing to 6.9 min.", "r²SCAN+U+rVV10 search for the lowest filling of the orbitals (30 atoms, 4 k-points, spin-polarised, light settings): 40 s on 16 vCPUs (Intel Xeon).", "r²SCAN+U+rVV10 single point, 7 runs (15 atoms, 18 k-points, spin-polarised): 28 to 92 s each on 4 vCPUs (Intel Xeon), summing to 6.7 min.", "r²SCAN+U+rVV10 single point, 24 runs (spin-polarised): from 9 s (15 atoms, 36 k-points, light settings) to 69 s (60 atoms, 12 k-points, light settings) on 16 vCPUs, summing to 9.6 min.", "r²SCAN+U+rVV10 relaxation, 12 runs (spin-polarised): from 21 s (15 atoms, 36 k-points, 4 steps) to 4.5 min (30 atoms, 128 k-points, 2 steps) on 16 vCPUs, summing to 19 min.", "r²SCAN+U+rVV10 single point with band energies, 2 runs (15 atoms, 90 k-points, spin-polarised): 33 s (bands at 34 k-points) and 41 s (bands at 91 k-points) on 16 vCPUs (Intel Xeon).", "Together these used 9.0 vCPU-hours."]}}